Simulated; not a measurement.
{"formula": "BaAg2SnSe2S2", "space_group": "C2", "property": "orbital make-up of the electronic states", "method": {"name": "r²SCAN+rVV10, with Löwdin's projections of the states", "program": "our DFT code", "known_error": "In our tests on 61 crystals, our DFT code and VASP agreed within 0.05 eV on a centre and 1 point on a share nine times in ten, but another choice of orbitals often changes a share by 10 to 60% of itself, and typically moves a centre by 0.1 eV, or by 0.3 for an early metal's d and 0.7 for a metal's p."}, "notes": ["Our DFT code projects the states on free atoms' orbitals, made orthogonal by Löwdin's method, and our own script averages over energy, so counts and shares are approximate.", "A shell's centre is the mean energy of the middle 80% of its filled states, over all its element's atoms, and its marks are the means around their 10% and 90% points. Its count includes its share of the bonds, so a formally empty shell has one too.", "Energies are from the valence-band top, and states are counted down to −12 eV, or −17 for Ba 5p, Sn 5s, Sn 5p, Se 4p and S 3p. A shell may have gaps between its marks, so its centre is a mean and needn't be a level. Weight in a distant band can pull a mark far out, and the centre too.", "The shares of the highest filled and the lowest empty state are means over any states that are degenerate with them. Those within 0.3 eV can differ, since a flatter band nearby can outweigh that state.", "The empty d shell of Ba is projected on for the shares, and not for the counts.", "The d shell of Ba is wide enough to take in part of the neighbours' states, so its weight in the filled states can be too high.", "These states are calculated without spin–orbit coupling, which would split Ba 5p, Se 4p and Sn 5p.", "The remaining notes are on the crystal's structure and ground state.", "r²SCAN+rVV10 puts Cu's and Ag's filled d levels too high, so such a compound's gap is typically 0.6 to 1.1 eV too narrow, and can close."], "caution": "Some of these results are doubtful; see the notes after them.", "structure": {"cell": {"a": 9.968, "b": 8.215, "c": 7.001, "beta": 132.87}, "sites": [["Ag", "2a", 0, 0, 0], ["Ag", "2a", 0, 0.3648, 0], ["Ba", "2b", 0, 0.6959, 0.5], ["Sn", "2b", 0, 0.2025, 0.5], ["Se", "4c", 0.2031, 0.0254, 0.9035], ["S", "4c", 0.1897, 0.369, 0.4825]], "relaxed_in": "r²SCAN+rVV10", "starting_structure": "a calculated one from the Open Quantum Materials Database"}, "values": {"filled_shells": {"Ag 4d": {"electrons_per_atom": 9.8, "centre_eV": -4.24, "lower_mark_eV": -5.3, "upper_mark_eV": -2.7}, "Ba 5p": {"electrons_per_atom": 6.0, "centre_eV": -13.61, "lower_mark_eV": -14.3, "upper_mark_eV": -13.0}, "Sn 5s": {"electrons_per_atom": 1.2, "centre_eV": -9.4, "lower_mark_eV": -14.7, "upper_mark_eV": -6.6}, "Sn 5p": {"electrons_per_atom": 2.0, "centre_eV": null, "lower_mark_eV": null, "upper_mark_eV": -3.1}, "Se 4p": {"electrons_per_atom": 4.8, "centre_eV": -3.38, "lower_mark_eV": -6.0, "upper_mark_eV": -1.7}, "S 3p": {"electrons_per_atom": 4.9, "centre_eV": -3.53, "lower_mark_eV": -6.0, "upper_mark_eV": -1.8}}, "shares_within_0.3_eV_of_the_valence_band_top_percent": {"S 3p": 35, "Se 4p": 30, "Ag 4d": 27, "Sn 5p": 1, "the rest": 6}, "shares_within_0.3_eV_of_the_conduction_band_bottom_percent": {"Se 4p": 16, "Sn 5s": 14, "S 3p": 14, "Ag 4d": 4, "Ba 5d": 3, "the rest": 49}, "shares_of_the_highest_filled_state_percent": {"S 3p": 37, "Se 4p": 31, "Ag 4d": 27, "the rest": 4}, "shares_of_the_lowest_empty_state_percent": {"Se 4p": 13, "Sn 5s": 12, "S 3p": 11, "Ag 4d": 5, "Ba 5d": 4, "the rest": 56}}, "ground_state": {"method": "r²SCAN+rVV10", "program": "our DFT code", "energy_above_hull_meV_per_atom": 6, "magnetic_order": "none"}, "notes_on_the_results": {"notes": ["Part of Sn 5p lies far down, among the s bands, which pull its lower mark down to −13.8 eV, and can pull its centre too, which comes out at −6.72 eV, so neither is given as a value.", "The highest energy at which Ba 5p holds most of the states is −13.69 eV, with no empty range between that and the next filled states.", "The rest of the states lies in shells that aren't named, such as most elements' outer s, or in no orbital, as between the atoms. At the conduction-band bottom it is so large that the named shells are a poor description. Most metals' empty p shells aren't projected on, so their neighbours' counts and shares take in part of that weight."]}, "run_times": {"this_property": ["Our DFT code, r²SCAN+rVV10 single point with density of states, 2 runs (8 atoms, 6×6×6 k-mesh, 11×11×11 k-mesh for the density of states): 49 to 91 s each on 16 vCPUs (AMD EPYC).", "Of these, the runs added for the analysis of the shells (methods run: r²SCAN+rVV10) used 24 vCPU-minutes.", "Of these, the runs added for the analysis of the band edges (methods run: r²SCAN+rVV10) used 13 vCPU-minutes.", "A calculation may also rest on runs that weren't added for it."]}}